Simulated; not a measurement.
{"formula": "C22H18N4O2", "space_group": "P-1", "property": "band gap", "method": {"name": "HSE06, without phonons or spin–orbit coupling, but for the values that name the coupling", "program": "dft", "known_error": ""}, "notes": ["Coordinates of k are in the reciprocal axes of the conventional cell."], "structure": {"cell": {"a": 6.983, "b": 7.087, "c": 9.032, "alpha": 71.19, "beta": 87.95, "gamma": 85.11}, "sites": [["C", "2i", -0.0014, 0.3201, 0.2385], ["C", "2i", 0.0596, 0.2585, 0.3953], ["C", "2i", 0.0729, 0.7187, 0.4867], ["C", "2i", 0.1614, 0.153, 0.6969], ["C", "2i", 0.1879, 0.6062, 0.798], ["C", "2i", 0.264, 0.6434, 0.5273], ["C", "2i", 0.2895, 0.1224, 0.5802], ["C", "2i", 0.3206, 0.5902, 0.6803], ["C", "2i", 0.3678, 0.0068, 0.1165], ["C", "2i", 0.389, 0.837, 0.069], ["C", "2i", 0.4766, 0.1685, 0.048], ["H", "2i", 0.1014, 0.3067, 0.1491], ["H", "2i", 0.2084, 0.1128, 0.8173], ["H", "2i", 0.1822, 0.711, 0.2032], ["H", "2i", 0.234, 0.5636, 0.9183], ["H", "2i", 0.2675, 0.0117, 0.2097], ["H", "2i", 0.3634, 0.6305, 0.4353], ["H", "2i", 0.4332, 0.0522, 0.6125], ["H", "2i", 0.4682, 0.5359, 0.7123], ["H", "2i", 0.4588, 0.2982, 0.0876], ["O", "2i", 0.2832, 0.6774, 0.1326], ["N", "2i", 0.0158, 0.7695, 0.3355], ["N", "2i", 0.242, 0.1765, 0.4322]], "relaxed_in": "r²SCAN+rVV10", "starting_structure": "a measured one from the Crystallography Open Database"}, "values": {"band_gap_eV": 2.43, "gap_type": "indirect", "valence_top_at": "Γ", "conduction_bottom_at": "zone-boundary point k = (0.5, 0, 0.5)", "least_direct_gap_eV": 2.46, "least_direct_gap_at": "zone-boundary point k = (0.5, 0, 0.5)", "band_gap_with_spin_orbit_eV": 2.43}, "ground_state": {"method": "r²SCAN+rVV10", "program": "dft", "energy_above_hull_meV_per_atom": 214, "band_gap_eV": 1.56, "magnetic_order": "none"}, "notes_on_the_results": {"notes": ["Spin–orbit coupling doesn't change the gap in r²SCAN on this structure, and so is taken not to change HSE06's.", "The remaining notes are on the crystal's structure and ground state.", "Its volume ends 5% smaller than in the measured structure from which it began. The calculation leaves out thermal and zero-point expansion."]}, "run_times": {"this_property": ["HSE06 single point with band energies (46 atoms, 24 k-points, bands at 4 k-points): 30 s on 16 vCPUs (AMD EPYC).", "r²SCAN single point, 2 runs (46 atoms): 7 s (24 k-points) and 17 s (96 k-points) on 16 vCPUs (AMD EPYC).", "r²SCAN single point with band energies, 3 runs (46 atoms, 24 k-points): from 9 s (bands at 30 k-points) to 20 s (bands at 105 k-points) on 16 vCPUs (AMD EPYC), summing to 38 s.", "r²SCAN+SOC single point with band energies (46 atoms, 24 k-points, with a search for the band edges over many further k-points): 16 s on 16 vCPUs (AMD EPYC).", "Together these used 29 vCPU-minutes.", "Of these, the runs added for a study of the band edges with spin–orbit coupling (methods run: r²SCAN, r²SCAN+SOC) used 21 vCPU-minutes.", "A calculation may also rest on runs that weren't added for it."]}}